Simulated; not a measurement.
{"layers_of": "CH3O", "formula": "CH3O", "series": "Only the coverage changes.", "face": "Mo(110)", "about": "Part of a network of reactions for the thermal atomic layer deposition of Mo on itself. The slab was cut from the crystal at rev-vdW-DF2's lattice (a = 3.149 Å), and is 6.7 Å thick, with its lowest 50% of atoms held. In rev-vdW-DF2's tests of this slab with Cl, CO and an adatom, a finer k-mesh than the energies' moved an energy of adsorption by up to 0.03 eV (1.5%), a wider cell (where the site was the same) by 0.02 eV (0.8%), and more held layers by 0.02 eV (0.9%), where the percentages are of those energies' mean size. ", "method": "Plane-wave PAW DFT in our DFT code. rev-vdW-DF2 made the structures and vibrations, from starts that learned potentials proposed, and r²SCAN+rVV10, optB88-vdW and RPBE are single points on those structures. optB88-vdW is close kin to rev-vdW-DF2, so their agreement shows little. RPBE has no dispersion, so it binds large fragments too weakly, to the slab and to each other. A star marks what is adsorbed. Energies are electronic, with no zero-point energy unless they say so. PET-MAD ran with D3 dispersion. The slab is Mo64, with its lowest 32 atoms held, in a cell of 1.12 nm² by 25 Å, with a dipole correction. Its k-mesh is 2×2 shifted for structures and 3×3 for energies, which are extrapolated from a Gaussian smearing of 0.2 eV. Each energy had a search for lower electronic states. rev-vdW-DF2's also tested for a magnet, and the other methods have spin only where it found one. Each layer is the lowest that was found with every copy whole and touching the slab, and with no atom of the slab over about 1.8 Å from its site. It has to repeat with the cell, so an order that doesn't fit is missed. Copies may not come within bonding distance, of about 1.25 single bonds, except by metal, Si or B atoms, or as bare P. Nothing here tests a layer against breaking up, or against a compound of the film.", "known_errors": ["Against 9 binding energies of H, O and small molecules on Ru, Rh and Ir, derived from measurements, the mean absolute error was 0.33 eV (29% of the mean size) in rev-vdW-DF2, 0.49 (43%) in r²SCAN+rVV10, 0.33 (29%) in optB88-vdW and 0.29 (25%) in RPBE. In rev-vdW-DF2, all of them were too strong. RPBE's error is mostly that of NH₃ and two alkanes, which it binds too weakly or not at all. In rev-vdW-DF2, 7 differences between them of over 0.2 eV (0.61 on average) were 25% off, and 100% had the right sign. So rev-vdW-DF2 missed our pass mark (0.2 eV and 25%, with differences under 50% off and 85% right in sign). Trends between faces are barely tested. No measured case had a halogen, a precursor or a large ligand, or was on Mo or a compound.", "Against the 7 densest layers seen in vacuum on Ru and Rh, the mean absolute error was 0.10 of a layer (17% of the mean size) in rev-vdW-DF2, 0.14 (23%) in r²SCAN+rVV10, 0.10 (17%) in optB88-vdW and 0.08 (14%) in RPBE. Ours end where one more molecule binds by under 30 kT, partly at assumed temperatures, and Cl's and Br's were 56% and 31% too dense in rev-vdW-DF2, though slow sticking may limit the measured ones. Against 2 measured falls of binding with coverage on Ru, the mean absolute error was 0.18 eV (41% of the mean size) in rev-vdW-DF2, 0.15 (34%) in r²SCAN+rVV10, 0.18 (40%) in optB88-vdW and 0.07 (16%) in RPBE. So rev-vdW-DF2 met our pass mark (20% in the layers, and 0.2 eV and 50% in the falls). No measured case was of a large ligand, or on Mo or a compound.", "For 42 random fragments and faces, a search twice as long from another seed differed by 0.010 eV a copy on average over 216 counts (4% of their mean change with coverage), and 0.24 at worst, where no atom of the slab had moved by over 0.8 Å. Where one had, it was 0.037 eV a copy on average over 69 counts (11% of their mean change with coverage), and 0.23 at worst.", "In 54 random cases with no spin in the narrower cells, VASP's r²SCAN+rVV10 gave the changes in a copy's mean energy with coverage within 0.011 eV of this program's on average (2.4% of their mean size), and 0.05 eV at worst."], "search": "At each count the learned potential PET-MAD began 80 to 96 relaxations, of ordered and random arrangements and of changes to the lowest. Another learned potential also ranked the lowest, with short anneals. DFT relaxed up to 4 of each count, and a lower one may exist.", "reaction": "CH4(g) + H2O(g) → CH3O* + 1.5 H2(g)", "how_to_read": "A further copy's energy is the mean for those added since the row before. Structures have z from the clean slab's highest atom, and leave out H. Distances between copies leave out H. Only the last listed copy vibrates, with everything else still, and it needn't be a typical one.", "clean_face_in_rev-vdW-DF2": {"sides_Å": [[10.91, 0.0], [-3.64, 10.28]], "repeats_of_its_smallest_cell": 16, "work_function_eV": 4.84, "highest_atoms_Å": "Mo 0.00 0.00 -2.14; Mo -0.91 2.57 -2.14; Mo -1.82 5.14 -2.14; Mo -2.73 7.71 -2.14; Mo 2.73 0.00 -2.14; Mo 1.82 2.57 -2.14; Mo 0.91 5.14 -2.14; Mo 0.00 7.71 -2.14; Mo 5.45 0.00 -2.14; Mo 4.54 2.57 -2.14; Mo 3.64 5.14 -2.14; Mo 2.73 7.71 -2.14; Mo 8.18 0.00 -2.14; Mo 7.27 2.57 -2.14; Mo 6.36 5.14 -2.14; Mo 5.45 7.71 -2.14; Mo 0.91 1.28 0.00; Mo 0.00 3.86 0.00; Mo -0.91 6.43 0.00; Mo -1.82 9.00 0.00; Mo 3.64 1.29 0.00; Mo 2.73 3.86 0.00; Mo 1.82 6.43 0.00; Mo 0.91 9.00 0.00; Mo 6.36 1.29 0.00; Mo 5.45 3.86 0.00; Mo 4.54 6.43 0.00; Mo 3.64 9.00 0.00; Mo 9.09 1.29 0.00; Mo 8.18 3.86 0.00; Mo 7.27 6.43 0.00; Mo 6.36 9.00 0.00"}, "layers": [{"copies": 1, "per_nm²": 0.9, "each_further_copy_eV": {"rev-vdW-DF2": -0.54, "r²SCAN+rVV10": -0.57, "optB88-vdW": -0.63, "RPBE": 0.3, "range": "0.93 eV, 182% of their mean size (0.09 eV without RPBE)", "signs": "differ, but only by RPBE's"}, "in_rev-vdW-DF2": {"copies_by_their_bonds": {"O to 3 Mo": 1}, "bonds_to_the_slab_Å": {"O–Mo": "2.13 to 2.21"}, "mean_bader_charge_e": -0.62, "work_function_eV": 4.36, "largest_move_of_a_slab_atom_Å": 0.11, "the_last_copy's_wavenumbers_cm-1": "106 108 139 290 301 342 964 1129 1130 1405 1428 1429 2929 3016 3018", "structure_Å": "C 2.09 8.16 2.87; O 2.14 8.13 1.42"}}, {"copies": 4, "per_nm²": 3.6, "each_further_copy_eV": {"rev-vdW-DF2": -0.53, "r²SCAN+rVV10": -0.57, "optB88-vdW": -0.63, "RPBE": 0.32, "range": "0.95 eV, 185% of their mean size (0.10 eV without RPBE)", "signs": "differ, but only by RPBE's"}, "mean_of_all_copies_eV": {"rev-vdW-DF2": -0.53, "r²SCAN+rVV10": -0.57, "optB88-vdW": -0.63, "RPBE": 0.32}, "in_rev-vdW-DF2": {"copies_by_their_bonds": {"O to 3 Mo": 4}, "bonds_to_the_slab_Å": {"O–Mo": "2.13 to 2.24"}, "to_the_nearest_other_copy_Å": "4.82", "mean_bader_charge_e": -0.66, "work_function_eV": 3.28, "largest_move_of_a_slab_atom_Å": 0.13, "the_last_copy's_wavenumbers_cm-1": "108 111 155 281 291 341 987 1129 1130 1398 1424 1428 2908 2987 2990", "structure_Å": "C -1.19 4.66 2.88; O -1.22 4.69 1.44; C -3.01 9.80 2.88; O -3.04 9.84 1.44; C 3.92 3.05 2.88; O 3.95 3.02 1.44; C 2.10 8.19 2.88; O 2.13 8.16 1.44"}}, {"copies": 6, "per_nm²": 5.3, "each_further_copy_eV": {"rev-vdW-DF2": -0.28, "r²SCAN+rVV10": -0.31, "optB88-vdW": -0.4, "RPBE": 0.64, "range": "1.04 eV, 255% of their mean size (0.12 eV without RPBE)", "signs": "differ, but only by RPBE's"}, "mean_of_all_copies_eV": {"rev-vdW-DF2": -0.45, "r²SCAN+rVV10": -0.48, "optB88-vdW": -0.55, "RPBE": 0.43}, "in_rev-vdW-DF2": {"copies_by_their_bonds": {"O to 3 Mo": 6}, "bonds_to_the_slab_Å": {"O–Mo": "2.12 to 2.30"}, "to_the_nearest_other_copy_Å": "3.21 to 4.07", "mean_bader_charge_e": -0.67, "work_function_eV": 2.76, "largest_move_of_a_slab_atom_Å": 0.21, "the_last_copy's_wavenumbers_cm-1": "110 121 167 279 285 346 998 1126 1126 1394 1420 1428 2896 2970 2971", "structure_Å": "C 9.19 2.91 2.91; O 9.37 2.97 1.49; C 3.74 2.89 2.91; O 3.92 2.97 1.49; C 5.78 5.83 2.88; O 5.73 5.63 1.47; C 0.34 5.83 2.88; O 0.27 5.63 1.47; C 2.55 9.74 2.90; O 2.47 9.82 1.48; C -2.92 9.73 2.90; O -2.98 9.82 1.48"}}, {"copies": 8, "per_nm²": 7.1, "each_further_copy_eV": {"rev-vdW-DF2": 0.21, "r²SCAN+rVV10": 0.11, "optB88-vdW": 0.06, "RPBE": 1.35, "range": "1.29 eV, 298% of their mean size (0.15 eV without RPBE)", "signs": "agree"}, "mean_of_all_copies_eV": {"rev-vdW-DF2": -0.28, "r²SCAN+rVV10": -0.33, "optB88-vdW": -0.4, "RPBE": 0.66}, "in_rev-vdW-DF2": {"copies_by_their_bonds": {"O to 3 Mo": 8}, "bonds_to_the_slab_Å": {"O–Mo": "2.12 to 2.31"}, "to_the_nearest_other_copy_Å": "3.16", "mean_bader_charge_e": -0.67, "work_function_eV": 2.38, "largest_move_of_a_slab_atom_Å": 0.2, "the_last_copy's_wavenumbers_cm-1": "139 194 224 267 283 315 988 1114 1129 1392 1420 1442 2905 2981 2983", "structure_Å": "C 6.19 3.35 2.93; O 6.56 3.07 1.58; C -1.08 8.49 2.93; O -0.71 8.22 1.58; C 5.10 7.96 2.83; O 4.94 8.08 1.41; C 1.47 2.81 2.83; O 1.30 2.94 1.41; C 9.82 0.76 2.93; O 10.20 0.50 1.58; C 2.55 5.91 2.93; O 2.93 5.64 1.58; C 5.11 0.25 2.83; O 4.94 0.37 1.41; C 8.74 5.40 2.83; O 8.57 5.51 1.41"}}, {"copies": 10, "per_nm²": 8.9, "each_further_copy_eV": {"rev-vdW-DF2": 0.48, "r²SCAN+rVV10": 0.36, "optB88-vdW": 0.36, "RPBE": 1.78, "range": "1.42 eV, 191% of their mean size (0.12 eV without RPBE)", "signs": "agree"}, "mean_of_all_copies_eV": {"rev-vdW-DF2": -0.13, "r²SCAN+rVV10": -0.19, "optB88-vdW": -0.25, "RPBE": 0.88}, "in_rev-vdW-DF2": {"copies_by_their_bonds": {"O to 3 Mo": 9, "O to 2 Mo": 1}, "bonds_to_the_slab_Å": {"O–Mo": "2.11 to 2.47"}, "to_the_nearest_other_copy_Å": "2.78 to 3.05", "mean_bader_charge_e": -0.65, "work_function_eV": 2.28, "largest_move_of_a_slab_atom_Å": 0.24, "the_last_copy_is_bonded": "O to 3 Mo", "the_last_copy's_wavenumbers_cm-1": "219 244 272 300 329 349 977 1111 1128 1392 1426 1448 2934 2998 3024", "structure_Å": "C 3.44 3.21 2.96; O 3.80 3.02 1.59; C 8.56 5.81 2.92; O 8.54 5.53 1.53; C 0.84 5.48 2.92; O 0.42 5.56 1.55; C 1.65 8.42 2.78; O 2.11 8.14 1.46; C 7.72 0.01 2.96; O 7.62 0.32 1.57; C 7.27 8.92 2.93; O 7.56 8.36 1.65; C 5.14 6.08 2.76; O 5.65 5.64 1.50; C 6.84 2.98 2.91; O 6.83 2.98 1.49; C -0.38 2.34 2.89; O 0.57 2.60 1.88; C 2.59 0.22 2.80; O 2.28 0.32 1.41"}}, {"copies": 12, "per_nm²": 10.7, "each_further_copy_eV": {"rev-vdW-DF2": 1.34, "r²SCAN+rVV10": 1.2, "optB88-vdW": 1.23, "RPBE": 2.72, "range": "1.52 eV, 94% of their mean size (0.14 eV without RPBE)", "signs": "agree"}, "mean_of_all_copies_eV": {"rev-vdW-DF2": 0.11, "r²SCAN+rVV10": 0.04, "optB88-vdW": 0.0, "RPBE": 1.19}, "in_rev-vdW-DF2": {"copies_by_their_bonds": {"O to 3 Mo": 11, "O to 1 Mo": 1}, "bonds_to_the_slab_Å": {"O–Mo": "2.03 to 2.41"}, "to_the_nearest_other_copy_Å": "2.79 to 2.86", "mean_bader_charge_e": -0.64, "work_function_eV": 2.17, "largest_move_of_a_slab_atom_Å": 0.29, "the_last_copy_is_bonded": "O to 3 Mo", "the_last_copy's_wavenumbers_cm-1": "184 243 266 295 371 406 963 1109 1112 1395 1435 1449 2954 3029 3065", "structure_Å": "C 4.20 4.82 3.08; O 4.10 4.84 1.66; C -0.03 9.86 2.87; O -0.40 9.95 1.50; C 8.75 1.62 2.68; O 8.01 2.08 1.56; C -0.29 3.94 3.69; O -0.21 3.98 2.30; C 5.74 7.59 2.77; O 5.85 7.43 1.36; C 7.65 9.90 3.11; O 7.67 9.93 1.69; C 9.26 7.07 3.06; O 8.84 7.25 1.70; C 1.40 6.63 2.71; O 0.75 7.19 1.57; C 5.55 2.12 3.17; O 5.17 2.20 1.79; C 7.59 4.68 2.70; O 6.96 4.79 1.43; C 2.08 2.44 2.70; O 2.16 2.33 1.29; C 2.99 9.30 2.78; O 2.48 9.77 1.53"}}, {"copies": 13, "per_nm²": 11.6, "each_further_copy_eV": {"rev-vdW-DF2": 2.6, "r²SCAN+rVV10": 2.49, "optB88-vdW": 2.59, "RPBE": 4.33, "range": "1.84 eV, 61% of their mean size (0.11 eV without RPBE)", "signs": "agree"}, "mean_of_all_copies_eV": {"rev-vdW-DF2": 0.31, "r²SCAN+rVV10": 0.23, "optB88-vdW": 0.2, "RPBE": 1.43}, "in_rev-vdW-DF2": {"copies_by_their_bonds": {"O to 3 Mo": 9, "O to 2 Mo": 3, "O to 1 Mo": 1}, "bonds_to_the_slab_Å": {"O–Mo": "2.09 to 2.43"}, "to_the_nearest_other_copy_Å": "2.70 to 2.84", "mean_bader_charge_e": -0.62, "work_function_eV": 2.31, "largest_move_of_a_slab_atom_Å": 0.34, "the_last_copy_is_bonded": "O to 1 Mo", "the_last_copy's_wavenumbers_cm-1": "205 227 252 268 307 383 1021 1128 1139 1441 1446 1459 2857 2892 2913", "structure_Å": "C 4.44 7.49 2.70; O 4.81 7.94 1.40; C -0.95 9.70 2.67; O -0.27 9.93 1.46; C 7.08 5.14 2.56; O 6.95 3.98 1.77; C 7.59 0.21 2.72; O 7.63 1.27 1.80; C 1.97 2.41 2.73; O 2.20 2.21 1.35; C 4.49 4.47 3.29; O 4.22 4.62 1.90; C 9.43 3.52 2.82; O 9.57 3.11 1.46; C 1.57 8.23 2.98; O 2.01 8.08 1.63; C 1.44 5.24 2.85; O 1.41 4.83 1.48; C 5.10 1.66 2.80; O 5.04 2.01 1.42; C 7.37 8.11 2.90; O 7.62 8.06 1.51; C 10.33 0.67 3.21; O 10.42 0.48 1.79; C -1.15 6.54 3.82; O -1.03 6.59 2.42"}}, {"copies": 14, "per_nm²": 12.5, "each_further_copy_eV": {"rev-vdW-DF2": 2.92, "r²SCAN+rVV10": 2.91, "optB88-vdW": 2.77, "RPBE": 4.15, "range": "1.38 eV, 43% of their mean size (0.15 eV without RPBE)", "signs": "agree"}, "mean_of_all_copies_eV": {"rev-vdW-DF2": 0.49, "r²SCAN+rVV10": 0.42, "optB88-vdW": 0.38, "RPBE": 1.62}, "in_rev-vdW-DF2": {"copies_by_their_bonds": {"O to 3 Mo": 9, "O to 1 Mo": 3, "O to 2 Mo": 2}, "bonds_to_the_slab_Å": {"O–Mo": "2.05 to 2.35"}, "to_the_nearest_other_copy_Å": "2.56 to 2.92", "mean_bader_charge_e": -0.61, "work_function_eV": 2.63, "largest_move_of_a_slab_atom_Å": 0.55, "the_last_copy_is_bonded": "O to 3 Mo", "the_last_copy's_wavenumbers_cm-1": "215 237 286 371 404 428 983 1097 1137 1367 1447 1466 3075 3168 3212", "structure_Å": "C 4.50 7.30 2.70; O 4.83 7.94 1.46; C -0.96 7.40 2.76; O -0.64 7.99 1.49; C 4.73 1.44 3.74; O 4.70 1.39 2.34; C -0.47 1.25 3.42; O -0.43 0.96 2.03; C 1.82 6.03 3.96; O 1.73 6.00 2.57; C 7.30 5.83 3.92; O 7.24 5.84 2.52; C 1.95 3.17 2.60; O 1.39 2.99 1.30; C 7.44 2.92 2.66; O 8.44 2.69 1.69; C 1.80 8.77 2.83; O 2.14 8.32 1.52; C 7.14 8.51 2.85; O 7.60 8.23 1.53; C 2.34 0.13 2.84; O 2.25 0.38 1.45; C 4.10 10.49 2.80; O 3.90 10.55 1.38; C 4.59 4.39 2.82; O 4.32 4.66 1.44; C -0.85 4.48 2.73; O -1.12 4.84 1.38"}}, {"copies": 15, "per_nm²": 13.4, "mean_of_all_copies_eV": {"rev-vdW-DF2": 0.79, "r²SCAN+rVV10": 0.73, "optB88-vdW": 0.67, "RPBE": 1.93}, "in_rev-vdW-DF2": {"copies_by_their_bonds": {"O to 3 Mo": 8, "O to 1 Mo": 5, "O to 2 Mo": 2}, "bonds_to_the_slab_Å": {"O–Mo": "1.93 to 2.39"}, "to_the_nearest_other_copy_Å": "2.42 to 2.78", "mean_bader_charge_e": -0.59, "work_function_eV": 2.97, "largest_move_of_a_slab_atom_Å": 0.94, "the_last_copy_is_bonded": "O to 3 Mo", "the_last_copy's_wavenumbers_cm-1": "313 382 411 437 525 750 1018 1132 1196 1427 1511 1526 3039 3182 3240", "structure_Å": "C 5.38 9.14 2.78; O 5.07 9.64 1.48; C 3.83 0.98 4.17; O 4.04 0.96 2.79; C 1.78 5.80 3.17; O 1.83 6.45 1.94; C 4.46 6.59 3.72; O 4.50 6.43 2.31; C 9.92 1.20 4.26; O 9.84 1.13 2.88; C 1.38 0.06 3.01; O 1.78 0.24 1.65; C 4.22 3.53 2.84; O 4.03 3.18 1.47; C -1.00 6.07 3.86; O -0.91 6.01 2.46; C 9.31 3.55 2.86; O 9.45 3.23 1.48; C 7.57 7.43 2.54; O 7.65 8.10 1.28; C 6.80 4.73 2.90; O 6.88 4.76 1.47; C 1.33 2.86 2.62; O 1.32 3.83 1.60; C 2.47 9.11 2.76; O 2.36 9.67 1.44; C 6.88 1.47 3.33; O 7.26 1.81 2.01; C -0.21 8.37 2.61; O -0.31 8.12 1.21"}}], "denser_layers": "With 16 copies DFT's relaxations left no such layer: a copy rose out of contact with the slab (6 starts); two copies came within bonding distance (1 start). Beyond 14 in the cell further copies bind over 3.5 eV more weakly than a lone one in rev-vdW-DF2, so those rows are forced packings. A real layer may saturate well before that, or take up more by rebuilding the face further.", "lower_structures": ["In rev-vdW-DF2, with 15 in the cell, a start in which a copy rose out of contact with the slab ended 2.38 eV a cell lower, so that layer is at best metastable."], "whether_the_methods_agree_on_further_copies": {"margin_eV": 0.05, "on_each_member's_sign": {"agree": 5, "disagree": 3}, "on_each_pair's_order": {"agree": 26, "disagree": 1, "too_close_to_tell": 1}}, "doubts": ["Some of these results are doubtful; see the notes after them."], "notes_on_the_results": {"doubts": ["With 15 in the cell, atoms of the slab move by up to 0.9 Å, which the listed structures don't show. So those energies include a lifting of atoms or a rebuilding of the face, which wasn't searched for itself. They can lie several eV a cell above the lowest, so no further copy's energy is listed between such a row and the next."]}, "run_times": ["a search for a fragment's layers with the learned potential PET-MAD (144 atoms): 3,890 s on 16 vCPUs (AMD EPYC).", "anneals by molecular dynamics, and relaxations with a learned potential, and not DFT, 10 runs (69 to 144 atoms): 98 to 155 s each on one shared H100.", "relaxations with a learned potential, and not DFT, 10 runs (69 to 144 atoms): 2 to 5 s each on one shared H100.", "rev-vdW-DF2 relaxation of a slab in our DFT code, 44 runs (64 to 144 atoms): 29 to 650 s each on 16 vCPUs (AMD EPYC).", "rev-vdW-DF2 single point on a slab in our DFT code, with a search for lower electronic states, 11 runs (64 to 139 atoms): 20 to 491 s each on 16 vCPUs (AMD EPYC).", "r²SCAN+rVV10 single point on a slab in our DFT code, with a search for lower electronic states, 10 runs (64 to 139 atoms): 130 to 178 s each on 16 vCPUs (AMD EPYC).", "optB88-vdW single point on a slab in our DFT code, with a search for lower electronic states, 10 runs (64 to 139 atoms): 40 to 74 s each on 16 vCPUs (AMD EPYC).", "RPBE single point on a slab in our DFT code, with a search for lower electronic states, 10 runs (64 to 139 atoms): 41 to 55 s each on 16 vCPUs (AMD EPYC).", "rev-vdW-DF2 force constants of an adsorbate by finite differences in our DFT code, 9 runs (69 to 139 atoms): 376 to 624 s each on 16 vCPUs (AMD EPYC)."]}